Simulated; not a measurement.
{"formula": "NaGaO2", "space_group": "Pna2_1", "property": "electric field gradients and quadrupole couplings", "method": {"name": "r²SCAN", "program": "dft", "known_error": "In our tests on 74 crystals, 83 quadrupole couplings of various elements lay typically 10% from the measured ones, and within 25% four times in five, though small ones can be far off."}, "notes": ["The gradients are for atoms at rest. Vzz is the tensor's principal value of largest size. A coupling is the size of eQVzz/h, for the isotope's tabulated quadrupole moment Q (Stone, IAEA, INDC(NDS)-0833, 2021). A site's number counts its element's sites in the structure's order.", "The remaining notes are on the crystal's structure and ground state.", "The gap in r²SCAN is typically 20 to 30% too narrow, by our tests."], "structure": {"cell": {"a": 5.516, "b": 7.189, "c": 5.284}, "sites": [["Na", "4a", 0.0673, 0.1225, 0], ["Ga", "4a", 0.0639, 0.6262, 0.0159], ["O", "4a", 0.0398, 0.5888, 0.3617], ["O", "4a", 0.1124, 0.1632, 0.4353]], "relaxed_in": "r²SCAN", "starting_structure": "a measured one from the Crystallography Open Database"}, "values": {"sites": {"Na": {"Vzz_1e21_V_per_m2": -0.94, "asymmetry": 0.45, "isotope": "23Na", "quadrupole_coupling_size_MHz": 2.36, "highest_NQR_line_MHz": 1.22}, "Ga": {"Vzz_1e21_V_per_m2": -1.06, "asymmetry": 0.57, "Vzz_axis": "at 33° to its shortest bond (to O)", "isotope": "69Ga", "quadrupole_coupling_size_MHz": 4.38, "highest_NQR_line_MHz": 2.3}, "O1": {"Vzz_1e21_V_per_m2": 7.44, "asymmetry": 0.59, "isotope": "17O", "quadrupole_coupling_size_MHz": 4.6, "highest_NQR_line_MHz": 1.3}, "O2": {"Vzz_1e21_V_per_m2": 7.41, "asymmetry": 0.55, "isotope": "17O", "quadrupole_coupling_size_MHz": 4.59, "highest_NQR_line_MHz": 1.31}}}, "measured": ["The measured quadrupole coupling of its Ga atoms is 5.84 MHz, for ⁶⁹Ga, by solid-state NMR, on a powder (Ash and Grandinetti, Magnetic Resonance in Chemistry, 2006).", "The measured asymmetry of the field gradient of its Ga atoms is 0.4, by solid-state NMR, on a powder (Ash and Grandinetti, Magnetic Resonance in Chemistry, 2006)."], "ground_state": {"method": "r²SCAN", "program": "dft", "energy_above_hull_meV_per_atom": 0, "magnetic_order": "none"}, "notes_on_the_results": {"notes": ["By Löwdin's projections, Ga's p orbital along the axis of Vzz holds 0.44 electrons, and the two across it 0.44 each on average. These counts move charge from anions to cations, so they compare only between sites with like neighbours, and to about 0.03 electron. In our tests an imbalance of under 0.2 electron followed the gradient poorly."]}, "run_times": {"this_property": ["r²SCAN single point with electric field gradients (16 atoms, 200 k-points): 23 s on 4 vCPUs (AMD EPYC).", "r²SCAN single point (16 atoms, 200 k-points): 29 s on 4 vCPUs (AMD EPYC).", "Together these used 3.5 vCPU-minutes."]}}